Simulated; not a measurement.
{"formula": "Pb2(CO3)Cl2", "space_group": "P4/mbm", "property": "infrared spectrum", "method": {"name": "r²SCAN, from the harmonic vibrations at Γ and the Born charges", "program": "dft", "known_error": "In our tests of r²SCAN on 200 measured infrared and Raman lines of 41 crystals, half of the frequencies were within 1.6% and nine in ten within 7%, soft ones worst, but no intensity was compared with a measurement."}, "notes": ["By symmetry, the optical modes are 8A1g + 5B1g + 7B2g + 11Eg, seen in Raman spectra alone; 7A2u + 13Eu, seen in infrared spectra alone; and 3A1u + 6A2g + 7B1u + 2B2u, seen in neither.", "Only a few kinds of bond are examined in naming a mode's motion, so it may also stretch others.", "The lines are at their harmonic, transverse frequencies. Stability away from Γ wasn't calculated. Intensities are areas, averaged over directions and for a mole of the formula as it's written. A relative one has the largest as 100, and is null where symmetry forbids the line. Brackets give the direction of the field that is absorbed. Only the main shares of the kinetic energy are given.", "The values leave out spin–orbit coupling.", "The remaining notes are on the crystal's structure and ground state.", "The gap in r²SCAN is typically 20 to 30% too narrow, by our tests.", "With spin–orbit coupling a gap in r²SCAN is usually too narrow, so it needn't be nearer the real one than the gap without."], "caution": "Some of these results are doubtful; see the notes after them.", "structure": {"cell": {"a": 8.156, "c": 8.936}, "sites": [["Pb", "8k", 0.1656, 0.6656, 0.2587], ["C", "4g", 0.3222, 0.8222, 0], ["O", "4g", 0.2093, 0.7093, 0], ["O", "8k", 0.3725, 0.8725, 0.1276], ["Cl", "4e", 0, 0, 0.2412], ["Cl", "4h", 0.3516, 0.8516, 0.5]], "relaxed_in": "r²SCAN", "starting_structure": "a measured one from the Crystallography Open Database"}, "values": {"infrared_active_lines": 20, "strongest_line_cm-1": 1507, "its_intensity_km_per_mol": 2467, "total_intensity_km_per_mol": 5676, "highest_polar_longitudinal_frequency_cm-1": 1571, "lines": [{"frequency_cm-1": 20, "symmetry": "Eg", "relative_intensity": null, "raman_active": true, "kinetic_energy": "Pb 99%"}, {"frequency_cm-1": 28, "symmetry": "B1g", "relative_intensity": null, "raman_active": true, "kinetic_energy": "Pb 98%"}, {"frequency_cm-1": 31, "symmetry": "B2u", "relative_intensity": null, "raman_active": false, "kinetic_energy": "Pb 100%"}, {"frequency_cm-1": 33, "symmetry": "Eg", "relative_intensity": null, "raman_active": true, "kinetic_energy": "Pb 95%"}, {"frequency_cm-1": 36, "symmetry": "Eu (⊥ c)", "relative_intensity": 36, "raman_active": false, "kinetic_energy": "Cl 40%, Pb 32%, O 23%"}, {"frequency_cm-1": 45, "symmetry": "Eg", "relative_intensity": null, "raman_active": true, "kinetic_energy": "Pb 95%"}, {"frequency_cm-1": 48, "symmetry": "B1u", "relative_intensity": null, "raman_active": false, "kinetic_energy": "Pb 97%"}, {"frequency_cm-1": 56, "symmetry": "A2g", "relative_intensity": null, "raman_active": false, "kinetic_energy": "Cl 88%"}, {"frequency_cm-1": 60, "symmetry": "A2u (∥ c)", "relative_intensity": 0, "raman_active": false, "kinetic_energy": "Pb 98%"}, {"frequency_cm-1": 63, "symmetry": "A1g", "relative_intensity": null, "raman_active": true, "kinetic_energy": "Pb 99%"}, {"frequency_cm-1": 63, "symmetry": "Eu (⊥ c)", "relative_intensity": 0, "raman_active": false, "kinetic_energy": "Pb 94%"}, {"frequency_cm-1": 72, "symmetry": "A2g", "relative_intensity": null, "raman_active": false, "kinetic_energy": "Pb 57%, O 27%"}, {"frequency_cm-1": 74, "symmetry": "B1u", "relative_intensity": null, "raman_active": false, "kinetic_energy": "Pb 98%"}, {"frequency_cm-1": 74, "symmetry": "A1u", "relative_intensity": null, "raman_active": false, "kinetic_energy": "Cl 76%, Pb 24%"}, {"frequency_cm-1": 76, "symmetry": "B2g", "relative_intensity": null, "raman_active": true, "kinetic_energy": "Pb 99%"}, {"frequency_cm-1": 79, "symmetry": "A2u (∥ c)", "relative_intensity": 4, "raman_active": false, "kinetic_energy": "Cl 87%"}, {"frequency_cm-1": 80, "symmetry": "Eu (⊥ c)", "relative_intensity": 1, "raman_active": false, "kinetic_energy": "Cl 62%, Pb 31%"}, {"frequency_cm-1": 81, "symmetry": "A1u", "relative_intensity": null, "raman_active": false, "kinetic_energy": "Pb 75%, Cl 23%"}, {"frequency_cm-1": 82, "symmetry": "A1g", "relative_intensity": null, "raman_active": true, "kinetic_energy": "Cl 84%"}, {"frequency_cm-1": 84, "symmetry": "B1g", "relative_intensity": null, "raman_active": true, "kinetic_energy": "Cl 98%"}, {"frequency_cm-1": 101, "symmetry": "Eg", "relative_intensity": null, "raman_active": true, "kinetic_energy": "Cl 88%"}, {"frequency_cm-1": 101, "symmetry": "Eu (⊥ c)", "relative_intensity": 3, "raman_active": false, "kinetic_energy": "Cl 49%, Pb 33%"}, {"frequency_cm-1": 103, "symmetry": "A2g", "relative_intensity": null, "raman_active": false, "kinetic_energy": "Cl 66%, Pb 29%"}, {"frequency_cm-1": 108, "symmetry": "B2g", "relative_intensity": null, "raman_active": true, "kinetic_energy": "Pb 95%"}, {"frequency_cm-1": 109, "symmetry": "A2u (∥ c)", "relative_intensity": 17, "raman_active": false, "kinetic_energy": "Cl 76%"}, {"frequency_cm-1": 112, "symmetry": "Eu (⊥ c)", "relative_intensity": 0, "raman_active": false, "kinetic_energy": "Cl 78%, O 19%"}, {"frequency_cm-1": 113, "symmetry": "Eg", "relative_intensity": null, "raman_active": true, "kinetic_energy": "Cl 74%, O 22%"}, {"frequency_cm-1": 115, "symmetry": "A2g", "relative_intensity": null, "raman_active": false, "kinetic_energy": "O 71%, Cl 22%", "motion": "turns CO₃ groups"}, {"frequency_cm-1": 117, "symmetry": "B1g", "relative_intensity": null, "raman_active": true, "kinetic_energy": "O 78%, C 18%", "motion": "shifts CO₃ groups"}, {"frequency_cm-1": 127, "symmetry": "B1u", "relative_intensity": null, "raman_active": false, "kinetic_energy": "Cl 99%"}, {"frequency_cm-1": 129, "symmetry": "A1g", "relative_intensity": null, "raman_active": true, "kinetic_energy": "Pb 69%, Cl 16%"}, {"frequency_cm-1": 130, "symmetry": "Eu (⊥ c)", "relative_intensity": 0, "raman_active": false, "kinetic_energy": "Cl 66%, O 23%"}, {"frequency_cm-1": 137, "symmetry": "Eg", "relative_intensity": null, "raman_active": true, "kinetic_energy": "Cl 84%, O 15%"}, {"frequency_cm-1": 142, "symmetry": "Eu (⊥ c)", "relative_intensity": 0, "raman_active": false, "kinetic_energy": "O 65%, Pb 16%"}, {"frequency_cm-1": 151, "symmetry": "Eu (⊥ c)", "relative_intensity": 1, "raman_active": false, "kinetic_energy": "O 44%, Cl 37%"}, {"frequency_cm-1": 153, "symmetry": "A1g", "relative_intensity": null, "raman_active": true, "kinetic_energy": "Cl 72%, O 18%"}, {"frequency_cm-1": 158, "symmetry": "B2g", "relative_intensity": null, "raman_active": true, "kinetic_energy": "Cl 84%"}, {"frequency_cm-1": 160, "symmetry": "Eg", "relative_intensity": null, "raman_active": true, "kinetic_energy": "O 61%, Cl 35%"}, {"frequency_cm-1": 171, "symmetry": "A2g", "relative_intensity": null, "raman_active": false, "kinetic_energy": "O 69%, C 20%", "motion": "shifts CO₃ groups"}, {"frequency_cm-1": 177, "symmetry": "B1g", "relative_intensity": null, "raman_active": true, "kinetic_energy": "O 97%", "motion": "turns CO₃ groups"}, {"frequency_cm-1": 179, "symmetry": "B1u", "relative_intensity": null, "raman_active": false, "kinetic_energy": "O 90%", "motion": "shifts CO₃ groups"}, {"frequency_cm-1": 185, "symmetry": "A1g", "relative_intensity": null, "raman_active": true, "kinetic_energy": "O 49%, Cl 28%", "motion": "shifts CO₃ groups"}, {"frequency_cm-1": 214, "symmetry": "A2u (∥ c)", "relative_intensity": 0, "raman_active": false, "kinetic_energy": "O 81%", "motion": "turns CO₃ groups"}, {"frequency_cm-1": 221, "symmetry": "Eu (⊥ c)", "relative_intensity": 0, "raman_active": false, "kinetic_energy": "O 53%, Cl 37%", "motion": "stretches Pb–O"}, {"frequency_cm-1": 236, "symmetry": "B2g", "relative_intensity": null, "raman_active": true, "kinetic_energy": "O 63%, C 18%", "motion": "shifts CO₃ groups"}, {"frequency_cm-1": 240, "symmetry": "B2u", "relative_intensity": null, "raman_active": false, "kinetic_energy": "O 100%", "motion": "turns CO₃ groups"}, {"frequency_cm-1": 244, "symmetry": "A1u", "relative_intensity": null, "raman_active": false, "kinetic_energy": "O 98%", "motion": "turns CO₃ groups"}, {"frequency_cm-1": 254, "symmetry": "Eg", "relative_intensity": null, "raman_active": true, "kinetic_energy": "O 89%", "motion": "turns CO₃ groups"}, {"frequency_cm-1": 285, "symmetry": "Eg", "relative_intensity": null, "raman_active": true, "kinetic_energy": "O 79%", "motion": "stretches Pb–O"}, {"frequency_cm-1": 295, "symmetry": "B1u", "relative_intensity": null, "raman_active": false, "kinetic_energy": "O 88%", "motion": "turns CO₃ groups"}, {"frequency_cm-1": 303, "symmetry": "A2u (∥ c)", "relative_intensity": 9, "raman_active": false, "kinetic_energy": "O 75%", "motion": "stretches Pb–O"}, {"frequency_cm-1": 647, "symmetry": "Eu (⊥ c)", "relative_intensity": 0, "raman_active": false, "kinetic_energy": "O 92%", "motion": "bends CO₃ groups"}, {"frequency_cm-1": 651, "symmetry": "B2g", "relative_intensity": null, "raman_active": true, "kinetic_energy": "O 94%", "motion": "bends CO₃ groups"}, {"frequency_cm-1": 667, "symmetry": "A1g", "relative_intensity": null, "raman_active": true, "kinetic_energy": "O 92%", "motion": "bends CO₃ groups"}, {"frequency_cm-1": 760, "symmetry": "Eg", "relative_intensity": null, "raman_active": true, "kinetic_energy": "O 94%", "motion": "bends CO₃ groups"}, {"frequency_cm-1": 762, "symmetry": "A2u (∥ c)", "relative_intensity": 5, "raman_active": false, "kinetic_energy": "O 94%", "motion": "bends CO₃ groups"}, {"frequency_cm-1": 764, "symmetry": "B1u", "relative_intensity": null, "raman_active": false, "kinetic_energy": "O 94%", "motion": "bends CO₃ groups"}, {"frequency_cm-1": 832, "symmetry": "B1g", "relative_intensity": null, "raman_active": true, "kinetic_energy": "C 78%, O 22%", "motion": "bends CO₃ groups"}, {"frequency_cm-1": 834, "symmetry": "Eu (⊥ c)", "relative_intensity": 2, "raman_active": false, "kinetic_energy": "C 78%, O 22%", "motion": "bends CO₃ groups"}, {"frequency_cm-1": 836, "symmetry": "A2g", "relative_intensity": null, "raman_active": false, "kinetic_energy": "C 78%, O 22%", "motion": "bends CO₃ groups"}, {"frequency_cm-1": 1079, "symmetry": "Eu (⊥ c)", "relative_intensity": 0, "raman_active": false, "kinetic_energy": "O 100%", "motion": "stretches C–O symmetrically"}, {"frequency_cm-1": 1080, "symmetry": "A1g", "relative_intensity": null, "raman_active": true, "kinetic_energy": "O 99%", "motion": "stretches C–O symmetrically"}, {"frequency_cm-1": 1082, "symmetry": "B2g", "relative_intensity": null, "raman_active": true, "kinetic_energy": "O 100%", "motion": "stretches C–O symmetrically"}, {"frequency_cm-1": 1356, "symmetry": "A1g", "relative_intensity": null, "raman_active": true, "kinetic_energy": "C 72%, O 28%", "motion": "stretches C–O antisymmetrically"}, {"frequency_cm-1": 1371, "symmetry": "Eu (⊥ c)", "relative_intensity": 49, "raman_active": false, "kinetic_energy": "C 72%, O 27%", "motion": "stretches C–O antisymmetrically"}, {"frequency_cm-1": 1414, "symmetry": "B2g", "relative_intensity": null, "raman_active": true, "kinetic_energy": "C 72%, O 27%", "motion": "stretches C–O antisymmetrically"}, {"frequency_cm-1": 1442, "symmetry": "Eg", "relative_intensity": null, "raman_active": true, "kinetic_energy": "C 75%, O 25%", "motion": "stretches C–O antisymmetrically"}, {"frequency_cm-1": 1457, "symmetry": "B1u", "relative_intensity": null, "raman_active": false, "kinetic_energy": "C 75%, O 25%", "motion": "stretches C–O antisymmetrically"}, {"frequency_cm-1": 1507, "symmetry": "A2u (∥ c)", "relative_intensity": 100, "raman_active": false, "kinetic_energy": "C 74%, O 26%", "motion": "stretches C–O antisymmetrically"}]}, "ground_state": {"method": "r²SCAN", "program": "dft", "energy_above_hull_meV_per_atom": 0, "magnetic_order": "none"}, "notes_on_the_results": {"notes": ["The Born charges, as means over directions and each element's atoms, are 3.64 for Pb, 2.27 for C, −1.99 for O and −1.79 for Cl. A line's dipole needn't follow from the mean Born charges, since their principal values run from −0.03 to 4.08 for C, from −3.36 to −0.35 for O and from −2.37 to −0.56 for Cl.", "The polar mode at 36 cm⁻¹ is so soft that a small error in the forces would move it far."]}, "run_times": {"this_property": ["r²SCAN DFPT Γ-point phonons, permittivity and Born charges with their ground state (32 atoms, 3×3×3 k-mesh, further k-points of its own for the field's response): 1.9 min on 16 vCPUs (AMD EPYC)."]}}